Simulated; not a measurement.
{"material": "amorphous Ta₆₅Al₂₇Zr₈ oxide", "nominal_atomic_percent": {"Al": 8.46, "O": 68.65, "Ta": 20.38, "Zr": 2.51}, "how_its_cells_were_made": "The learned potential PET-MAD-S 1.6 cooled 6 melts of about 100 atoms (starting temperature 4100 to 4300 K) at 91 to 95 K/ps, with its pressure corrected to DFT's, to 45% of their starting temperature, and then to 300 K in a few ps. VASP, in r²SCAN+rVV10 without spin, then relaxed each glass's atoms and volume at 0 K. Springs kept the hot anions from pairing. So fast a quench leaves more disorder than a real glass has, and the composition may really crystallise or unmix.", "cells": 6, "density": {"method": "The volume that VASP's r²SCAN+rVV10 gave after the learned potential's quench.", "known_error": "It was 4% from the measured density (root mean square) in 45 oxide glasses and dense films.", "g_per_cm3": 6.39}, "thermal_conductivity": {"method": "Calculated by the harmonic theory of Allen and Feldman, in r²SCAN+rVV10 without spin, by our plane-wave PAW DFT code. That relaxed each cell's atoms again at its volume, to 0.003 eV/Å, and found its force constants by perturbation theory, at 500 eV and Γ. They were interpolated to 4×4×4 wavevectors, with the long-ranged forces of the Born charges. A mode's diffusivity sums its couplings to the others by the heat flux, and we gave that sum's delta function a Gaussian's standard deviation of 1.2 meV, which is four spacings of the lower half of the modes. The modes have Bose–Einstein statistics, and the structure is frozen at every temperature. Anharmonicity, the long free paths of sound waves, any electrons' heat and a film's interfaces are left out.", "known_error": "It usually reads low, and it failed its check on films. For about 55 bulk oxide glasses at room temperature, it gave a median 0.8 of the measured value, and 0.65 to 1.1 for eight in ten. About a quarter of those were measured as diffusivities, which we multiplied by our own heat capacities. For 19 oxide and nitride films the median was 0.8 too, but that range was 0.5 to 1.6, and it predicted the changes between one laboratory's films no better than assuming none. In–Zn and In–Ga–Zn oxides read 0.45 to 0.75, and no oxide of Hf or Zr could be checked. Other temperatures are nearly unchecked, and the cold values can be much lower still, as Si₃N₄'s was at 100 K.", "numerical_tests": "In tests on three to fourteen oxide cells each, other k-points, a higher cutoff or HSE06 moved the value at 300 K by under 2%. Twice the atoms moved Al₂O₃'s by 2%, and SiO₂'s by −1 ± 8%. VASP's force constants, with our own sum, agreed within 3% in two cells.", "at_300_k_w_per_m_k": 0.671, "its_standard_error_over_the_cells": 0.01, "by_cell_at_300_k_w_per_m_k": {"1": 0.661, "2": 0.663, "3": 0.69, "4": 0.642, "5": 0.715, "6": 0.658}, "thermal_diffusivity_at_300_k_mm2_per_s": 0.308, "by_temperature_w_per_m_k": {"100 K": 0.338, "150 K": 0.462, "200 K": 0.552, "250 K": 0.62, "300 K": 0.671, "400 K": 0.74, "500 K": 0.781, "600 K": 0.807}}, "minimum_thermal_conductivity": {"method": "Cahill and Pohl's formula, for comparison, with the speeds of sound from Voigt's averages of VASP's r²SCAN+rVV10 elastic constants. For those a learned potential proposed how the ions follow a strain.", "known_error": "For about 75 oxides and nitrides, the value at 300 K was a median 1.0 times the measured one, and 0.7 to 1.6 for eight in ten. Such cells' Young's moduli average about a fifth under the measured ones, so the speeds are probably a tenth low.", "longitudinal_and_transverse_speeds_km_per_s": [4.32, 2.42], "at_300_k_w_per_m_k": 0.82, "at_high_temperature_w_per_m_k": 0.89}, "thermodynamics": {"method": "Our harmonic sums over the same r²SCAN+rVV10 modes of our DFT code, at constant volume.", "known_error": "They weren't checked against measurements. They leave out anharmonicity, expansion, the glass transition and the configurational entropy.", "heat_capacity_j_per_g_k": {"100 K": 0.141, "150 K": 0.21, "200 K": 0.265, "250 K": 0.308, "300 K": 0.341, "400 K": 0.385, "500 K": 0.412, "600 K": 0.429}, "vibrational_entropy_at_300_k_j_per_k_and_mole_of_atoms": 18.9, "zero_point_energy_mev_per_atom": 76.0}, "vibrations": {"method": "Our sums over the same harmonic r²SCAN+rVV10 modes and Allen–Feldman diffusivities of our DFT code, with the cells pooled. A participation ratio is 1 where all atoms share a mode's energy equally.", "known_error": "They weren't checked against measurements. In four cells of various glasses, VASP's wavenumbers agreed within about 5 cm⁻¹ (root mean square). So small a cell describes the lowest band poorly, and overstates a localised mode's participation ratio.", "columns": ["per cent of the modes", "their mean diffusivity in mm²/s", "per cent of the conductivity at 300 K", "their mean participation ratio at Γ", "per cent of the infrared intensity at Γ, by the Born charges of every cell"], "by_wavenumber_per_cm": {"0 to 100": [9.8, 0.501, 22.0, 0.22, 0.6], "100 to 200": [16.1, 0.339, 23.7, 0.34, 3.4], "200 to 300": [16.2, 0.322, 20.9, 0.4, 10.3], "300 to 400": [13.1, 0.264, 12.5, 0.36, 11.1], "400 to 500": [11.6, 0.192, 6.9, 0.26, 12.0], "500 to 600": [9.2, 0.183, 4.4, 0.2, 16.5], "600 to 700": [7.5, 0.218, 3.5, 0.19, 21.4], "700 to 800": [6.1, 0.287, 3.0, 0.21, 12.8], "800 to 900": [4.8, 0.308, 2.0, 0.19, 7.0], "900 to 1000": [4.6, 0.216, 1.0, 0.13, 4.0], "1000 to 1100": [1.0, 0.064, 0.1, 0.05, 1.0]}}, "dielectric_response": {"method": "Perturbation theory in r²SCAN+rVV10 by our DFT code, on a shifted 2×2×2 mesh, with the ions' part from the harmonic modes at Γ. One soft mode can dominate that part in a cell, so these are medians over every cell.", "known_error": "These weren't themselves checked against measurements. In 356 oxide cells both constants were a median 2% above those of a method in VASP, whose static constant erred by about 25% against measured oxides. That one was 1.6 to 1.8 times too high for five of nine films with much La or Zr, and only 0.4 to 0.6 of the four highest measured constants, those of Nb₂O₅, SrTa₂O₆, LaLuO₃ and a bismuth borate.", "electronic_dielectric_constant": 3.79, "static_dielectric_constant": 14.4, "mean_born_charges_e": {"Al": 3.17, "O": -2.27, "Ta": 5.67, "Zr": 5.33}}, "run_times": ["r²SCAN+rVV10 relaxation, perturbation theory with a field and Allen–Feldman sums in our DFT code, 6 runs (99 to 102 atoms): 419 to 608 s each on 16 vCPUs (AMD EPYC)."]}